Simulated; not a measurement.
{"formula": "SrLa3Ni", "space_group": "Pm-3m", "property": "orbital make-up of the electronic states", "method": {"name": "r²SCAN, with Löwdin's projections of the states", "program": "our DFT code", "known_error": "In our tests on 61 crystals, our DFT code and VASP agreed within 0.05 eV on a centre and 1 point on a share nine times in ten, but another choice of orbitals often changes a share by 10 to 60% of itself, and typically moves a centre by 0.1 eV, or by 0.3 for an early metal's d and 0.7 for a metal's p."}, "notes": ["Our DFT code projects the states on free atoms' orbitals, made orthogonal by Löwdin's method, and our own script averages over energy, so counts and shares are approximate.", "A shell's centre is the mean energy of the middle 80% of its filled states, over all its element's atoms, and its marks are the means around their 10% and 90% points. Its count includes its share of the bonds, so a formally empty shell has one too.", "Energies are from the Fermi level, and states are counted down to −12 eV, or −17 for La 5d. A shell may have gaps between its marks, so its centre is a mean and needn't be a level. Weight in a distant band can pull a mark far out, and the centre too.", "Densities of states are of both spins, and are converged to about 5%, except beside narrow peaks and in dips. Those at the Fermi level are averaged over about 0.1 eV, so beside a steep edge they take in its tail.", "The rest of the states lies in shells that aren't named, such as most elements' outer s, or in no orbital, as between the atoms. Most metals' empty p shells aren't projected on, so their neighbours' counts and shares take in part of that weight.", "The empty d shell of Sr is projected on for the shares, and not for the counts.", "The d shells of Sr and La are wide enough to take in part of the neighbours' states, so their weight in the filled states and at the Fermi level can be too high.", "The f shell of La is empty in the free atom, so its count is mixed in from other states, and its weight in the filled states and at the Fermi level depends much on the projection.", "The remaining notes are on the crystal's structure and ground state.", "r²SCAN can give a metal moments that are too large, or that the real one lacks, and can choose the wrong order."], "structure": {"cell": {"a": 5.719}, "sites": [["Sr", "1a", 0, 0, 0], ["La", "3c", 0, 0.5, 0.5], ["Ni", "1b", 0.5, 0.5, 0.5]], "relaxed_in": "r²SCAN", "starting_structure": "a calculated one from the Alexandria database"}, "values": {"filled_shells": {"La 5d": {"electrons_per_atom": 2.3, "centre_eV": -1.23, "lower_mark_eV": -2.8, "upper_mark_eV": -0.1}, "La 4f": {"electrons_per_atom": 0.1, "centre_eV": -1.27, "lower_mark_eV": -2.5, "upper_mark_eV": -0.1}, "Ni 3d": {"electrons_per_atom": 8.8, "centre_eV": -2.38, "lower_mark_eV": -2.7, "upper_mark_eV": -1.9}}, "states_at_the_fermi_level_per_eV_per_atom": 1.5, "mean_states_per_eV_per_atom_in_ranges_from_the_fermi_level": {"−1.5 to 0 eV": 0.93, "−0.3 to 0 eV": 1.23, "0 to 0.3 eV": 1.79, "0 to 1.5 eV": 1.79}, "shares_at_the_fermi_level_percent": {"La 5d": 66, "Sr 4d": 12, "La 4f": 5, "Ni 3d": 5, "the rest": 12}, "states_at_the_fermi_level_per_eV_per_atom_of_its_element": {"Sr 4d": 0.86, "La 5d": 1.65, "La 4f": 0.14, "Ni 3d": 0.4}}, "ground_state": {"method": "r²SCAN", "program": "our DFT code", "energy_above_hull_meV_per_atom": 139, "magnetic_order": "ferromagnetic", "kind_of_order_is_decided_in_this_method": false}, "notes_on_the_results": {"notes": ["Within 1.5 eV of the Fermi level the density of states, per eV and atom and averaged over about 0.1 eV, is highest (2.18) at +1.25 eV. Within 1.5 eV of the Fermi level it is lowest (0.67) at −1.30 eV."]}, "run_times": {"this_property": ["Our DFT code, r²SCAN single point with density of states, 2 runs (5 atoms, 6×6×6 k-mesh, 12×12×12 k-mesh for the density of states, spin-polarised): 5.5 to 5.6 min each on 4 vCPUs (Intel Xeon).", "Of these, the runs added for the analysis of the shells (methods run: r²SCAN) used 22 vCPU-minutes.", "Of these, the runs added for the analysis of the Fermi level (methods run: r²SCAN) used 22 vCPU-minutes.", "A calculation may also rest on runs that weren't added for it."]}}